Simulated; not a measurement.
{"formula": "Cu2MgSiS4", "space_group": "Pmn2_1", "property": "relaxed structure and ground state", "method": {"name": "r²SCAN", "program": "dft", "in_general": "The crystal is relaxed with density functional theory in a plane-wave PAW code, using r²SCAN, a meta-GGA functional, with spin. DFT starts from a learned potential's guess (PET-MAD or PET-OMat) where that lies near the starting structure, and from the starting structure too where the guess goes far. A few collinear magnetic orders are tried wherever a moment survives, and the relaxation keeps the starting symmetry unless such an order lowers it. All this is at 0 K, for perfectly ordered crystals, without zero-point energy, spin–orbit coupling, a Hubbard U or long-range dispersion forces."}, "structure": {"cell": {"a": 7.543, "b": 6.406, "c": 6.17}, "sites": [["Cu", "4b", 0.2479, 0.1766, 0], ["Mg", "2a", 0, 0.3439, 0.4897], ["Si", "2a", 0, 0.678, 0.9919], ["S", "2a", 0, 0.3587, 0.889], ["S", "2a", 0, 0.6953, 0.3389], ["S", "4b", 0.2284, 0.8379, 0.8691]], "relaxed_in": "r²SCAN", "starting_structure": "a measured one from the Crystallography Open Database", "before_relaxation": {"space_group": "Pmn2_1", "cell": {"a": 7.563, "b": 6.448, "c": 6.179}, "sites": [["Cu", "4b", 0.2474, 0.1775, 0], ["Mg", "2a", 0, 0.3456, 0.4927], ["Si", "2a", 0, 0.6773, 0.9934], ["S", "2a", 0, 0.3632, 0.8857], ["S", "2a", 0, 0.6917, 0.3361], ["S", "4b", 0.2286, 0.8357, 0.8725]]}}, "values": {"volume_Å3_per_atom": 18.63, "density_g_per_cm3": 3.43, "formation_energy_eV_per_atom": -0.847, "cohesive_energy_eV_per_atom": 4.09, "band_gap_eV": 2.22, "least_direct_gap_eV": 2.22, "magnetic_order": "none"}, "measured": ["Measured at an unlisted temperature: a = 7.563 Å, b = 6.448 Å and c = 6.179 Å (Liu et al., Journal of Solid State Chemistry, 2013; COD 1562593). The relaxed volume is 1.1% smaller. In the measured cell, the relaxed fractional coordinates put every atom within 0.04 Å of its measured place."], "notes_on_the_results": {"notes": ["Relaxed Cu₂MgSiS₄: space group Pmn2_1, 16 atoms in the primitive cell, 18.63 Å³ per atom, 3.43 g/cm³", "Neighbours: Cu has 4 S at 2.29 to 2.32 Å [CuS₄ tetrahedron, angles 104 to 112°]. Mg has 4 S (1 at 2.44 and 3 at 2.47 Å) [MgS₄ tetrahedron]. Si has 4 S at 2.14 Å [SiS₄ tetrahedron]. S1 has 1 Si at 2.14 Å, 2 Cu at 2.31 Å and 1 Mg at 2.47 Å. S2 has 1 Si at 2.14 Å, 2 Cu at 2.30 Å and 1 Mg at 2.44 Å. S3 has 1 Si at 2.14 Å, 2 Cu at 2.29 and 2.32 Å and 1 Mg at 2.47 Å. The shortest Cu–Mg distance is 3.61 Å, Cu–Si 3.70 Å, Cu–Cu 3.74 Å and Mg–Si 3.74 Å.", "Formation energy: −0.847 eV per atom, from fcc Cu (space group Fm-3m), hcp Mg (space group P6_3/mmc), Si (space group Fd-3m) and orthorhombic S₈ (space group Fddd).", "Magnetism: no moments survive from a start with parallel spins.", "Band gap (r²SCAN): 2.22 eV, direct, at Γ."]}, "run_times": {"this_calculation": ["r²SCAN single point, 2 runs (16 atoms): 13 s (36 k-points, spin-polarised) and 33 s (150 k-points) on 4 vCPUs.", "r²SCAN relaxation (16 atoms, 36 k-points, 5 steps): 18 s on 4 vCPUs (Intel Xeon 6975P-C).", "r²SCAN single point with band energies (16 atoms, 36 k-points, bands at 72 k-points): 8 s on 16 vCPUs (AMD EPYC).", "r²SCAN single point with band energies (16 atoms, 36 k-points, bands at 4 k-points): 13 s on 4 vCPUs (AMD EPYC).", "Together these used 7.3 vCPU-minutes."]}}